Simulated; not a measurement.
{"formula": "CaAl2S4", "space_group": "Pnma", "property": "phonon spectrum", "method": {"name": "harmonic phonons by finite displacements in r²SCAN", "program": "The DFT code for the forces and phonopy 4.13 for the interpolation, with our own scripts for the force constants and sums", "known_error": "In our tests of r²SCAN on insulators without moments, the highest optical frequency at Γ, without any longitudinal shift, was typically 1.3% from the measured one (91 crystals) and the entropy at 298 K 1.2% (62), with nine in ten within about 6 and 4%, but one soft polar mode was 30% too low."}, "notes": ["The force constants are from frozen waves at 8 distinct wavevectors, on a superlattice that is at least 12 Å across.", "The LO–TO splitting is from Born charges and ε∞ found by perturbation theory with r²SCAN.", "The optical frequencies at Γ are without the shift of the longitudinal modes.", "The sums over the modes are given whether or not the crystal survives to each temperature, and leave out anharmonicity and thermal expansion.", "An instability between the calculated wavevectors could be missed, as could a weak one to a uniform strain.", "The Debye temperature is that of a Debye spectrum with the same mean frequency, and can lie far from the usual one, which rests on the sound waves.", "The dispersion's lines are in the reciprocal axes of the conventional cell, and run from Γ up to the wave that doubles the primitive cell. A point with * is interpolated, which is least sure for the lowest branches, and can make a real mode imaginary. At ζ = 0 the longitudinal modes have their shift for that direction.", "Wavevectors q are in the reciprocal axes of the conventional cell.", "The remaining notes are on the crystal's structure and ground state.", "The gap in r²SCAN is typically 20 to 30% too narrow, by our tests."], "caution": "The crystal's structure or ground state is in some doubt; see the notes after the results.", "structure": {"cell": {"a": 13.52, "b": 7.402, "c": 6.031}, "sites": [["Ca", "4c", 0.2368, 0.25, 0.4981], ["Al", "4a", 0, 0, 0], ["Al", "4c", 0.4261, 0.25, 0.0925], ["S", "4c", 0.0702, 0.25, 0.2132], ["S", "4c", 0.4217, 0.25, 0.7218], ["S", "8d", 0.142, 0.508, 0.7565]], "relaxed_in": "r²SCAN", "starting_structure": "a guess, made by putting other elements into another crystal's structure, and relaxing or resizing it with learned potentials"}, "values": {"has_imaginary_modes": false, "highest_frequency_cm-1": 529, "optical_frequencies_at_gamma_cm-1": [59, 75, 89, 92, 102, 111, 113, 117, 120, 123, 125, 137, 142, 142, 155, 155, 159, 160, 167, 170, 175, 178, 186, 186, 189, 191, 192, 196, 197, 199, 208, 210, 213, 218, 231, 236, 238, 243, 245, 248, 249, 251, 251, 255, 259, 260, 272, 276, 276, 281, 282, 282, 290, 297, 301, 310, 313, 316, 316, 323, 328, 333, 335, 354, 354, 365, 369, 372, 373, 413, 415, 446, 450, 452, 460, 462, 483, 485, 488, 494, 496], "highest_longitudinal_frequency_at_gamma_cm-1": 529, "frequencies_at_zone_boundary_cm-1": {"q = (1/2, 0, 0)": [38, 38, 41, 41, 72, 72, 101, 101, 103, 103, 123, 123, 131, 131, 132, 132, 147, 147, 154, 154, 162, 162, 174, 174, 184, 184, 189, 189, 192, 192, 193, 193, 205, 205, 218, 218, 234, 234, 235, 235, 243, 243, 246, 246, 258, 258, 260, 260, 262, 262, 276, 276, 281, 281, 293, 293, 299, 299, 314, 314, 314, 314, 327, 327, 338, 338, 358, 358, 369, 369, 374, 374, 414, 414, 447, 447, 457, 457, 484, 484, 491, 491, 496, 496], "q = (0, 1/2, 0)": [70, 70, 74, 74, 84, 84, 92, 92, 115, 115, 115, 115, 134, 134, 138, 138, 142, 142, 159, 159, 178, 178, 179, 179, 187, 187, 189, 189, 203, 203, 204, 204, 214, 214, 215, 215, 218, 218, 222, 222, 237, 237, 247, 247, 250, 250, 259, 259, 259, 259, 263, 263, 285, 285, 291, 291, 311, 311, 315, 315, 318, 318, 318, 318, 347, 347, 349, 349, 369, 369, 372, 372, 424, 424, 425, 425, 479, 479, 481, 481, 485, 485, 490, 490], "q = (1/2, 1/2, 0)": [72, 72, 72, 72, 84, 84, 84, 84, 116, 116, 116, 116, 138, 138, 138, 138, 153, 153, 153, 153, 176, 176, 176, 176, 186, 186, 186, 186, 200, 200, 200, 200, 215, 215, 215, 215, 226, 226, 226, 226, 242, 242, 242, 242, 254, 254, 254, 254, 261, 261, 261, 261, 288, 288, 288, 288, 312, 312, 312, 312, 318, 318, 318, 318, 348, 348, 348, 348, 371, 371, 371, 371, 424, 424, 424, 424, 480, 480, 480, 480, 488, 488, 488, 488], "q = (1/2, 0, 1/2)": [78, 78, 81, 81, 102, 102, 105, 105, 110, 110, 120, 120, 125, 125, 142, 142, 144, 144, 154, 154, 158, 158, 169, 169, 179, 179, 186, 186, 192, 192, 198, 198, 209, 209, 210, 210, 228, 228, 228, 228, 237, 237, 244, 244, 245, 245, 252, 252, 263, 263, 267, 267, 282, 282, 290, 290, 299, 299, 302, 302, 311, 311, 317, 317, 319, 319, 378, 378, 389, 389, 389, 389, 421, 421, 444, 444, 462, 462, 466, 466, 499, 499, 514, 514], "q = (0, 0, 1/2)": [81, 81, 81, 81, 97, 97, 98, 98, 114, 114, 125, 125, 128, 128, 139, 139, 141, 141, 156, 156, 159, 159, 172, 172, 178, 178, 185, 185, 192, 192, 196, 196, 211, 211, 213, 213, 220, 220, 231, 231, 236, 236, 246, 246, 248, 248, 250, 250, 262, 262, 268, 268, 278, 278, 289, 289, 299, 299, 299, 299, 314, 314, 317, 317, 319, 319, 379, 379, 387, 387, 391, 391, 420, 420, 444, 444, 462, 462, 466, 466, 498, 498, 516, 516], "q = (1/2, 1/2, 1/2)": [91, 91, 91, 91, 101, 101, 101, 101, 116, 116, 116, 116, 137, 137, 137, 137, 152, 152, 152, 152, 166, 166, 166, 166, 197, 197, 197, 197, 203, 203, 203, 203, 209, 209, 209, 209, 219, 219, 219, 219, 234, 234, 234, 234, 256, 256, 256, 256, 266, 266, 266, 266, 276, 276, 276, 276, 303, 303, 303, 303, 316, 316, 316, 316, 335, 335, 335, 335, 386, 386, 386, 386, 433, 433, 433, 433, 467, 467, 467, 467, 502, 502, 502, 502], "q = (0, 1/2, 1/2)": [93, 93, 95, 95, 100, 100, 104, 104, 107, 107, 119, 119, 129, 129, 141, 141, 149, 149, 156, 156, 162, 162, 170, 170, 193, 193, 194, 194, 202, 202, 207, 207, 210, 210, 212, 212, 214, 214, 225, 225, 230, 230, 241, 241, 251, 251, 258, 258, 260, 260, 269, 269, 277, 277, 280, 280, 301, 301, 304, 304, 313, 313, 318, 318, 332, 332, 339, 339, 386, 386, 386, 386, 429, 429, 436, 436, 466, 466, 467, 467, 500, 500, 504, 504]}, "dispersion_cm-1": {"(ζ, 0, 0)": {"ζ = 0": [0, 0, 0, 59, 75, 89, 92, 102, 111, 113, 117, 120, 123, 125, 137, 142, 143, 155, 155, 159, 160, 167, 170, 175, 178, 186, 186, 190, 191, 192, 196, 197, 199, 208, 210, 213, 218, 236, 238, 243, 244, 245, 248, 249, 251, 255, 259, 260, 272, 276, 276, 277, 281, 282, 282, 290, 297, 301, 310, 313, 316, 317, 323, 333, 335, 341, 354, 362, 365, 372, 373, 376, 413, 415, 446, 450, 452, 460, 483, 485, 488, 492, 496, 497], "ζ = 1/4*": [20, 21, 37, 53, 61, 93, 99, 101, 104, 108, 120, 120, 124, 124, 137, 141, 146, 150, 155, 156, 160, 166, 172, 175, 179, 187, 187, 189, 192, 192, 193, 197, 199, 207, 215, 215, 223, 235, 238, 241, 243, 244, 249, 250, 251, 255, 261, 262, 266, 268, 275, 276, 281, 281, 289, 292, 298, 301, 311, 313, 315, 316, 324, 331, 336, 340, 355, 361, 367, 371, 373, 375, 414, 415, 446, 448, 454, 459, 483, 485, 489, 492, 496, 497], "ζ = 1/2": [38, 38, 41, 41, 72, 72, 101, 101, 103, 103, 123, 123, 131, 131, 132, 132, 147, 147, 154, 154, 162, 162, 174, 174, 184, 184, 189, 189, 192, 192, 193, 193, 205, 205, 218, 218, 234, 234, 235, 235, 243, 243, 246, 246, 258, 258, 260, 260, 262, 262, 276, 276, 281, 281, 293, 293, 299, 299, 314, 314, 314, 314, 327, 327, 338, 338, 358, 358, 369, 369, 374, 374, 414, 414, 447, 447, 457, 457, 484, 484, 491, 491, 496, 496]}, "(0, ζ, 0)": {"ζ = 0": [0, 0, 0, 59, 75, 89, 92, 102, 113, 115, 117, 120, 123, 130, 137, 142, 142, 155, 155, 159, 160, 167, 170, 175, 178, 186, 186, 189, 191, 192, 196, 197, 199, 208, 213, 213, 218, 231, 236, 238, 245, 246, 248, 249, 251, 251, 255, 259, 265, 272, 276, 276, 282, 282, 290, 297, 301, 303, 310, 316, 316, 323, 328, 333, 335, 354, 354, 355, 365, 369, 372, 373, 413, 415, 446, 452, 460, 462, 483, 485, 488, 494, 494, 496], "ζ = 1/4*": [36, 37, 67, 78, 79, 84, 95, 97, 109, 110, 112, 125, 128, 135, 136, 138, 143, 146, 156, 163, 165, 173, 176, 179, 183, 184, 190, 193, 194, 196, 199, 200, 204, 204, 209, 219, 223, 227, 232, 239, 240, 243, 245, 245, 248, 249, 252, 255, 266, 268, 269, 271, 278, 279, 300, 300, 305, 306, 312, 316, 320, 321, 322, 326, 337, 350, 352, 352, 367, 369, 371, 373, 415, 417, 439, 440, 468, 471, 482, 485, 487, 490, 491, 493], "ζ = 1/2": [70, 70, 74, 74, 84, 84, 92, 92, 115, 115, 115, 115, 134, 134, 138, 138, 142, 142, 159, 159, 178, 178, 179, 179, 187, 187, 189, 189, 203, 203, 204, 204, 214, 214, 215, 215, 218, 218, 222, 222, 237, 237, 247, 247, 250, 250, 259, 259, 259, 259, 263, 263, 285, 285, 291, 291, 311, 311, 315, 315, 318, 318, 318, 318, 347, 347, 349, 349, 369, 369, 372, 372, 424, 424, 425, 425, 479, 479, 481, 481, 485, 485, 490, 490]}, "(0, 0, ζ)": {"ζ = 0": [0, 0, 0, 59, 75, 89, 92, 102, 111, 113, 117, 120, 123, 125, 137, 142, 142, 155, 155, 159, 160, 167, 170, 175, 178, 186, 186, 189, 191, 192, 196, 197, 199, 208, 210, 213, 218, 231, 236, 238, 243, 245, 248, 249, 251, 251, 255, 259, 260, 273, 276, 281, 282, 282, 290, 297, 297, 301, 313, 316, 316, 319, 323, 328, 334, 335, 354, 365, 369, 372, 373, 405, 413, 415, 446, 450, 452, 460, 462, 483, 485, 494, 494, 529], "ζ = 1/4*": [45, 46, 71, 80, 93, 96, 102, 108, 108, 110, 115, 118, 124, 133, 136, 136, 147, 149, 159, 159, 163, 164, 167, 168, 176, 177, 183, 184, 185, 186, 191, 194, 196, 208, 218, 218, 219, 228, 231, 241, 242, 243, 244, 252, 253, 254, 259, 261, 263, 266, 267, 277, 281, 284, 287, 288, 297, 297, 298, 298, 316, 317, 319, 322, 327, 339, 360, 371, 378, 378, 388, 401, 417, 418, 443, 448, 458, 460, 465, 478, 492, 493, 504, 525], "ζ = 1/2": [81, 81, 81, 81, 97, 97, 98, 98, 114, 114, 125, 125, 128, 128, 139, 139, 141, 141, 156, 156, 159, 159, 172, 172, 178, 178, 185, 185, 192, 192, 196, 196, 211, 211, 213, 213, 220, 220, 231, 231, 236, 236, 246, 246, 248, 248, 250, 250, 262, 262, 268, 268, 278, 278, 289, 289, 299, 299, 299, 299, 314, 314, 317, 317, 319, 319, 379, 379, 387, 387, 391, 391, 420, 420, 444, 444, 462, 462, 466, 466, 498, 498, 516, 516]}}, "density_of_states": {"bin_width_cm-1": 40, "percent_of_modes": [0, 3, 10, 11, 13, 12, 14, 12, 5, 6, 3, 6, 5, 0]}, "mean_frequency_cm-1": 255, "mean_frequency_by_element_cm-1": {"Ca": 182, "Al": 297, "S": 252}, "debye_temperature_of_the_mean_frequency_K": 489, "widest_gap_cm-1": 8, "branch_groups": [{"branches": 72, "range_cm-1": [0, 405], "kinetic_energy_percent": {"S": 60, "Al": 23, "Ca": 17}}, {"branches": 12, "range_cm-1": [413, 529], "kinetic_energy_percent": {"Al": 60, "S": 39}}], "zero_point_energy_meV_per_atom": 47.4, "vibrational_free_energy_meV_per_atom": {"50 K": 47, "100 K": 45, "200 K": 33, "298 K": 12, "600 K": -92, "1000 K": -289}, "vibrational_entropy_J_per_K_mol_atoms": {"50 K": 1.5, "100 K": 6.2, "200 K": 16.5, "298 K": 24.6, "600 K": 40.7, "1000 K": 53.2}, "isochoric_heat_capacity_J_per_K_mol_atoms": {"50 K": 3.6, "100 K": 10.7, "200 K": 18.7, "298 K": 21.7, "600 K": 24.0, "1000 K": 24.6}, "isochoric_specific_heat_at_298_K_J_per_g_K": 0.682, "mean_on_site_force_constant_N_per_m": {"Ca": 90, "Al": 169, "S": 142}, "rms_displacement_along_one_axis_at_298_K_Å": {"Ca": 0.1, "Al": 0.096, "S": 0.093}, "rms_displacement_along_one_axis_at_0_K_Å": {"Ca": 0.053, "Al": 0.054, "S": 0.052}, "rms_displacement_by_axis_at_298_K_Å": {"Ca": {"a": 0.094, "b": 0.105, "c": 0.101}, "Al": {"a": 0.102, "b": 0.097, "c": 0.088}, "S": {"a": 0.097, "b": 0.092, "c": 0.089}}}, "ground_state": {"method": "r²SCAN", "program": "dft", "energy_above_hull_meV_per_atom": 29, "magnetic_order": "none"}, "notes_on_the_results": {"notes": ["The zone's boundary is listed only where a wave doubles the cell. The softest mode there has 59% of its kinetic energy on S, 26% on Al and 15% on Ca, and moves the atoms mostly along b.", "The remaining notes are on the crystal's structure and ground state.", "The crystal lies 29 meV per atom above another structure of this formula, one from the Materials Project in space group Fddd."]}, "run_times": {"this_property": ["r²SCAN single point (28 atoms, 32 k-points): 58 s on 4 vCPUs (Intel Xeon).", "r²SCAN single point, 112 runs: from 8 s (28 atoms, 32 k-points) to 60 s (56 atoms, 16 k-points) on 16 vCPUs, summing to 45 min.", "r²SCAN DFPT permittivity and Born charges with their ground state (28 atoms, 18 k-points, further k-points of its own for the field's response): 57 s on 16 vCPUs (Intel Xeon).", "phonopy, phonon spectrum and thermal properties from given force constants (28 atoms): 5 s on 4 vCPUs (AMD EPYC).", "phonopy, phonon density of states from given force constants (28 atoms): 3 s on 4 vCPUs (AMD EPYC).", "phonopy, phonon dispersion from given force constants (28 atoms): 2 s on 4 vCPUs (AMD EPYC).", "Together these used 12 vCPU-hours."]}}